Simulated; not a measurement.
{"formula": "Cu8Si", "space_group": "I4/mmm", "property": "plasma frequency and Fermi velocity", "method": {"name": "r²SCAN", "program": "The DFT code and BoltzTraP2 26.3.1", "known_error": "In our tests on 28 metals, its plasma frequencies missed the measured ones by 13% in the median and were mostly too high, most of all in the magnets Fe and FeSn, at 1.7 and 2.6 times the measured."}, "notes": ["BoltzTraP2 interpolated the bands from 1170 irreducible k-points. The sums over the Fermi surface are at 300 K, without spin–orbit coupling. The plasma frequency is Drude's, unscreened. All electrons are taken to have one mean free path λ, which isn't calculated. Correlations that make electrons heavier are left out."], "values": {"plasma_frequency_eV": 7.3, "rms_fermi_velocity_1e5_m_per_s": 9.1, "resistivity_times_mean_free_path_1e-16_ohm_m2": 8.71, "lowest_plasma_frequency_eV": 7.12, "highest_plasma_frequency_eV": 7.63, "resistivity_times_mean_free_path_along_best_axis_1e-16_ohm_m2": 7.86, "resistivity_times_mean_free_path_along_worst_axis_1e-16_ohm_m2": 9.21}, "structure": {"cell": {"a": 7.544, "c": 3.642}, "sites": [["Cu", "8h", 0.335, 0.335, 0], ["Cu", "8i", 0.3321, 0, 0], ["Si", "2a", 0, 0, 0]], "relaxed_in": "r²SCAN", "starting_structure": "a calculated one from the Alexandria database"}, "ground_state": {"method": "r²SCAN", "program": "dft", "energy_above_hull_meV_per_atom": 16, "magnetic_order": "none"}, "notes_on_the_results": {"notes": ["The plasma frequency is 7.12 eV in the ab plane and 7.63 along c, with a root mean square of 7.30. On their own k-mesh, these sums have 0.28 states per eV and atom at the Fermi level.", "The resistivity times λ is 9.21 × 10⁻¹⁶ Ω m² in the ab plane and 7.86 along c, with a harmonic mean of 8.71."]}, "run_times": {"this_property": ["r²SCAN single point with band energies (9 atoms, 648 k-points, bands at 78 k-points): 16 s on 4 vCPUs (AMD EPYC).", "r²SCAN single point with band energies, 7 runs (9 atoms, 648 k-points): from 9 s (bands at 210 k-points) to 15 s (bands at 585 k-points) on 16 vCPUs, summing to 85 s.", "BoltzTraP2, band interpolation and Boltzmann transport, 4 runs (9 atoms, 5 bands): from 15 s (210 irreducible k-points) to 24 s (1,170 irreducible k-points) on 4 vCPUs (AMD EPYC), summing to 73 s.", "Together these used 29 vCPU-minutes."]}}